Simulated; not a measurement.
{"formula": "C15H9BrN6O8", "space_group": "P-1", "property": "relaxed structure and formation energy", "method": {"name": "r²SCAN+rVV10", "program": "dft", "known_error": "On molecular and organic crystals with hydrogen in our tests, none with a Hubbard U, it put 14 formation energies 0.1 eV per atom below their measured enthalpies, and made volumes 5% too small, on average. Its competing phases and elements may have used any of our builds. Put on one zero, their energies agreed within 0.13 meV per atom in nine of ten, but about one magnetic run in fifty ended in another state."}, "notes": ["The hull is built from a list of measured and predicted phases of these elements, in the same method. Most of those were relaxed by a learned potential and then loosely by DFT, which in a few left the potential's cell as it was.", "The formation energy leaves out zero-point energy, which matters with so much hydrogen.", "The cohesive energy is relative to free atoms, and not to free molecules.", "An organic compound can lie far above the hull and still keep, since its bonds change only over high barriers.", "The groups are judged by their atoms' distances, and leave out bonds to metals.", "A label such as C1 counts that element's sites, in the structure's order.", "The formation energy is relative to graphite, H₂ molecules, O₂ molecules, N₂ molecules and solid Br₂.", "Our list of phases has no other structure of this formula, so none was compared."], "caution": "Some of these results are doubtful; see the notes after them.", "values": {"formation_energy_eV_per_atom": -0.054, "energy_above_hull_meV_per_atom": 562, "cohesive_energy_eV_per_atom": 4.92, "band_gap_eV": 1.46, "gap_is_direct": true, "least_direct_gap_eV": 1.46, "density_g_per_cm3": 1.95, "volume_Å3_per_atom": 10.48, "magnetic_order": "none", "covalent_groups_of_non_metals_per_formula_unit": {"C15H9N6O8": 1}, "dimensions_of_bonding": 0, "is_polar": false, "nearest_neighbours_Å": {"C–H": 1.08, "O–N": 1.22, "C–N": 1.33, "C–C": 1.35, "H–Br": 2.62}, "neighbours": {"C1 and C5": "1 H at 1.08 Å, 1 C at 1.35 Å and 1 N at 1.39 Å (C–C–N 107°)", "C2, C4, C9, C12, C14 and C15": "1 H at 1.08 to 1.09 Å and 2 C at 1.38 to 1.39 Å (C–C–C 118 to 120°)", "C3, C6, C8, C10, C11 and C13": "2 C at 1.38 to 1.40 Å and 1 N at 1.42 to 1.47 Å", "C7": "1 H at 1.08 Å and 2 N at 1.33 Å (N–C–N 107°)", "H1, H2, H3, H4, H5, H6, H7, H8 and H9": "1 C at 1.08 to 1.09 Å", "O1, O2, O3, O4, O5, O6, O7 and O8": "1 N at 1.22 to 1.23 Å", "N1 and N2": "3 C at 1.33 to 1.43 Å", "N3, N4, N5 and N6": "2 O at 1.22 to 1.23 Å (124 to 125° apart) and 1 C at 1.46 to 1.47 Å", "Br": "5 H at 2.62 to 2.76 Å"}, "lowest_mixture_of_other_formulas": [{"formula": "C3H3O3N3", "space_group": "C2/c", "share_of_atoms": 0.513, "formation_energy_eV_per_atom": -0.711, "structure_is_from": "the Materials Project"}, {"formula": "C", "share_of_atoms": 0.218}, {"formula": "NH4Br", "space_group": "P-43m", "share_of_atoms": 0.154, "formation_energy_eV_per_atom": -0.6, "structure_is_from": "the Materials Project"}, {"formula": "CO2", "space_group": "Pa-3", "share_of_atoms": 0.115, "formation_energy_eV_per_atom": -1.384, "structure_is_from": "the Materials Project"}], "energy_above_that_mixture_meV_per_atom": 562}, "structure": {"cell": {"a": 7.076, "b": 9.601, "c": 12.912, "alpha": 94.22, "beta": 104.96, "gamma": 102.97}, "sites": [["C", "2i", -0.0004, 0.3408, 0.392], ["C", "2i", 0.007, 0.7675, 0.1024], ["C", "2i", 0.0417, 0.5485, 0.1767], ["C", "2i", 0.0569, 0.3416, 0.8402], ["C", "2i", 0.1128, 0.438, 0.3473], ["C", "2i", 0.1687, 0.7625, 0.0615], ["C", "2i", 0.1974, 0.6327, 0.7659], ["C", "2i", 0.1966, 0.5421, 0.1286], ["C", "2i", 0.2617, 0.6502, 0.0708], ["C", "2i", 0.3432, 0.9885, 0.376], ["C", "2i", 0.356, 0.8103, 0.6673], ["C", "2i", 0.368, 0.133, 0.4114], ["C", "2i", 0.3904, 0.9568, 0.7052], ["C", "2i", 0.4577, 0.9408, 0.3158], ["C", "2i", 0.4805, 0.7657, 0.6117], ["H", "2i", 0.0362, 0.3002, 0.4684], ["H", "2i", 0.0652, 0.1444, 0.9084], ["H", "2i", 0.1761, 0.3381, 0.8019], ["H", "2i", 0.2693, 0.4989, 0.3745], ["H", "2i", 0.2775, 0.1657, 0.4601], ["H", "2i", 0.3277, 0.6431, 0.8339], ["H", "2i", 0.385, 0.6471, 0.0365], ["H", "2i", 0.442, 0.8268, 0.2934], ["H", "2i", 0.4538, 0.6512, 0.5852], ["O", "2i", 0.0855, 0.9471, 0.743], ["O", "2i", 0.1147, 0.9216, 0.4732], ["O", "2i", 0.1823, 0.7523, 0.3798], ["O", "2i", 0.2119, 0.9981, 0.0291], ["O", "2i", 0.2183, 0.3133, 0.1674], ["O", "2i", 0.346, 0.8595, 0.9457], ["O", "2i", 0.3435, 0.1249, 0.8247], ["O", "2i", 0.4227, 0.4266, 0.0846], ["N", "2i", 0.0125, 0.548, 0.7515], ["N", "2i", 0.1914, 0.704, 0.6811], ["N", "2i", 0.2009, 0.8794, 0.4111], ["N", "2i", 0.2478, 0.8828, 0.0077], ["N", "2i", 0.2632, 0.0127, 0.7624], ["N", "2i", 0.2875, 0.4187, 0.1288], ["Br", "2i", 0.373, 0.3803, 0.6455]], "relaxed_in": "r²SCAN+rVV10", "before_relaxation": {"source": "a measured one from the Crystallography Open Database", "space_group": "P-1", "cell": {"a": 7.104, "b": 9.667, "c": 13.246, "alpha": 94.05, "beta": 104.49, "gamma": 102.84}, "sites": [["C", "2i", 0.0014, 0.3448, 0.3926], ["C", "2i", 0.0087, 0.767, 0.1074], ["C", "2i", 0.044, 0.5487, 0.1796], ["C", "2i", 0.0526, 0.3406, 0.8346], ["C", "2i", 0.1129, 0.4412, 0.3485], ["C", "2i", 0.166, 0.76, 0.0651], ["C", "2i", 0.1919, 0.6339, 0.763], ["C", "2i", 0.1944, 0.5412, 0.1302], ["C", "2i", 0.2586, 0.6478, 0.0728], ["C", "2i", 0.3489, 0.9931, 0.3786], ["C", "2i", 0.3526, 0.8084, 0.6648], ["C", "2i", 0.3744, 0.136, 0.4143], ["C", "2i", 0.3878, 0.9536, 0.7019], ["C", "2i", 0.4612, 0.945, 0.3194], ["C", "2i", 0.4742, 0.7636, 0.6092], ["H", "2i", 0.0433, 0.315, 0.4597], ["H", "2i", 0.056, 0.157, 0.9028], ["H", "2i", 0.1605, 0.3385, 0.8047], ["H", "2i", 0.249, 0.492, 0.3783], ["H", "2i", 0.2912, 0.1647, 0.4536], ["H", "2i", 0.3046, 0.6442, 0.8221], ["H", "2i", 0.3622, 0.644, 0.04], ["H", "2i", 0.436, 0.8463, 0.2941], ["H", "2i", 0.4545, 0.6646, 0.5871], ["O", "2i", 0.0838, 0.947, 0.739], ["O", "2i", 0.1192, 0.926, 0.4739], ["O", "2i", 0.1822, 0.7585, 0.38], ["O", "2i", 0.2103, 0.9942, 0.0312], ["O", "2i", 0.2179, 0.3136, 0.1688], ["O", "2i", 0.3351, 0.8531, 0.9469], ["O", "2i", 0.3442, 0.1162, 0.8238], ["O", "2i", 0.425, 0.4273, 0.0896], ["N", "2i", 0.0099, 0.5481, 0.7492], ["N", "2i", 0.1874, 0.7027, 0.6793], ["N", "2i", 0.2035, 0.8846, 0.4123], ["N", "2i", 0.2428, 0.8784, 0.0096], ["N", "2i", 0.262, 0.0089, 0.7595], ["N", "2i", 0.287, 0.4184, 0.1311], ["Br", "2i", 0.3737, 0.3816, 0.6454]]}}, "measured": ["Measured at 120 K: a = 7.104 Å, b = 9.667 Å, c = 13.246 Å, α = 94.05°, β = 104.49° and γ = 102.84° (Sato et al., Organometallics, 2012; COD 4079548). The relaxed volume is 3.9% smaller. In the measured cell, the relaxed fractional coordinates put every atom but H within 0.10 Å of its measured place, and every H within 0.21 Å. A measured place of H is often rough, above all where it was found with X-rays, which hardly see H and put it too near the atom that it is bonded to."], "notes_on_the_results": {"notes": ["DFT reaches this structure both by itself and after a learned potential has taken the relaxation's first steps. No distortion of lower symmetry was looked for, except any that an order of spins or orbitals brings, so the crystal may be unstable against one.", "The strongest bonds, judged by their lengths, form separate C₁₅H₉O₈N₆ groups and single Br atoms, and the shortest contact between those is H–O at 2.08 Å. That joins two of one kind of part, and not parts of different kinds. Between atoms other than H it is O–O at 2.63 Å.", "No moments survive from a start with parallel spins.", "The band gap is direct, at the zone-boundary point k = (−0.5, 0.5, 0.5). The valence bands are as high at a point near k = (0.28, −0.53, 0.36), to within 0.01 eV. Here k is in the reciprocal axes of the conventional cell.", "In our tests on crystals of molecules, so narrow a gap in r²SCAN+rVV10 was typically 25 to 40% narrower than HSE06's, which may itself be too narrow."]}, "run_times": {"relaxation_and_ground_state": ["The learned potential PET-MAD, first guess at the structure, which DFT may not use (78 atoms): 48 s on 4 vCPUs (Intel Xeon).", "r²SCAN+rVV10 single point, 2 runs (78 atoms, 12 k-points, spin-polarised): 18 to 29 s each on 16 vCPUs (Intel Xeon).", "r²SCAN+rVV10 relaxation, 3 runs (78 atoms): from 37 s (12 k-points, 13 steps) to 79 s (56 k-points, 2 steps) on 16 vCPUs, summing to 3.0 min.", "r²SCAN+rVV10 single point with band energies, 2 runs (78 atoms, 16 k-points): 20 s (bands at 38 k-points) and 41 s (bands at 70 k-points) on 16 vCPUs.", "Together these used 80 vCPU-minutes."]}}